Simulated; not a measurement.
{"series": "A free film of a compound in the phase non-polar orthorhombic (Pbcn) with (011) faces, 7 layers of cations thick, at its crystal's own lattice, bare", "what_changes": "the compound", "about": "These values are gathered from the members' own records, and the series may have further members that aren't given here. A pair of members is compared in the methods that have both. The methods disagree on it if two put it in opposite orders, each by more than any stated margin, and it's otherwise too close to tell if one is within that margin. Signs are counted likewise. A percentage is null where the mean size is within the margin. Agreement between methods doesn't show that they're right.", "quantities": [{"quantity": "the mean surface energy of its two faces, in J/m²", "methods_and_checks": ["Single points, in VASP unless another code is named, on r²SCAN+rVV10 structures that the learned potential PET-MAD searched, at 0 K with static nuclei. One-shot HSE06 is HSE06's energy and levels on r²SCAN+rVV10's orbitals, without self-consistency. r²SCAN+rVV10's bare surface energies, as means over Wulff shapes, against 17 measured on oxides, nearly all by calorimetry on powders: 28% off on average (our mark is 25%), and 7 are too large in size; the changes between them are 79% off (mark 50%), and 37 of 49 go the right way. This missed our marks. The measurements disagree too: monoclinic ZrO2 has 3.45 J/m² by its heat of solution (Radha et al., 2009), and 1.93 by that of adsorbing water (Drazin and Castro, 2015). r²SCAN+rVV10's shifts of the outer atoms, against 18 from diffraction on TiO2, Al2O3, MgO and ZnO: 64% off on average (our mark is 40%), and 12 are too large in size; 16 of 18 have the right sign. This missed our marks. A search with twice the effort, from another seed, found a lower form, by over 0.02 J/m², in 0 of 40 bare films that keep their phase. The largest gain was 0.00 J/m², or 0% of their mean surface energy. The records give the forms so found, but a film with no such start may have missed as much."], "members": [{"member": "HfO2", "r²SCAN+rVV10": 2.062, "r²SCAN": 1.848, "PBEsol": 1.689, "LDA": 1.871, "one-shot HSE06": 1.703, "HSE06": 1.699}, {"member": "ZrO2", "note": "A film that we count as having left this phase is 0.08 J/m² lower in r²SCAN+rVV10. ZrO2's free Pbcn crystal isn't quite a minimum in r²SCAN+rVV10. ", "r²SCAN+rVV10": 1.884, "r²SCAN": 1.694, "PBEsol": 1.522, "LDA": 1.678, "one-shot HSE06": 1.602, "HSE06": 1.596}, {"member": "Hf0.5Zr0.5O2", "r²SCAN+rVV10": 1.933, "r²SCAN": 1.724, "PBEsol": 1.574, "LDA": 1.761, "one-shot HSE06": 1.594, "HSE06": 1.59}], "agreement": {"margin": 0.02, "all methods": {"on_each_member's_sign": {"agree": 3, "disagree": 0}, "on_each_pair's_order": {"agree": 2, "disagree": 0, "too_close_to_tell": 1}}, "r²SCAN against r²SCAN+rVV10": {"on_each_member's_sign": {"agree": 3, "disagree": 0}, "on_each_pair's_order": {"agree": 3, "disagree": 0}, "mean_difference": -0.204, "mean_absolute_difference_as_percent_of_the_mean_size": 10.4, "mean_absolute_difference_in_changes_between_members_as_percent_of_their_mean_size": 13.5}, "PBEsol against r²SCAN+rVV10": {"on_each_member's_sign": {"agree": 3, "disagree": 0}, "on_each_pair's_order": {"agree": 3, "disagree": 0}, "mean_difference": -0.365, "mean_absolute_difference_as_percent_of_the_mean_size": 18.6, "mean_absolute_difference_in_changes_between_members_as_percent_of_their_mean_size": 7.9}, "LDA against r²SCAN+rVV10": {"on_each_member's_sign": {"agree": 3, "disagree": 0}, "on_each_pair's_order": {"agree": 3, "disagree": 0}, "mean_difference": -0.19, "mean_absolute_difference_as_percent_of_the_mean_size": 9.7, "mean_absolute_difference_in_changes_between_members_as_percent_of_their_mean_size": 19.1}, "one-shot HSE06 against r²SCAN+rVV10": {"on_each_member's_sign": {"agree": 3, "disagree": 0}, "on_each_pair's_order": {"agree": 2, "disagree": 0, "too_close_to_tell": 1}, "mean_difference": -0.327, "mean_absolute_difference_as_percent_of_the_mean_size": 16.7, "mean_absolute_difference_in_changes_between_members_as_percent_of_their_mean_size": 43.3}, "HSE06 against r²SCAN+rVV10": {"on_each_member's_sign": {"agree": 3, "disagree": 0}, "on_each_pair's_order": {"agree": 2, "disagree": 0, "too_close_to_tell": 1}, "mean_difference": -0.331, "mean_absolute_difference_as_percent_of_the_mean_size": 16.9, "mean_absolute_difference_in_changes_between_members_as_percent_of_their_mean_size": 42.1}}}, {"quantity": "the film's energy over the compound's usual crystal, in meV per cation", "methods_and_checks": ["Single points, in VASP unless another code is named, on r²SCAN+rVV10 structures that the learned potential PET-MAD searched, at 0 K with static nuclei. One-shot HSE06 is HSE06's energy and levels on r²SCAN+rVV10's orbitals, without self-consistency. r²SCAN+rVV10's bare surface energies, as means over Wulff shapes, against 17 measured on oxides, nearly all by calorimetry on powders: 28% off on average (our mark is 25%), and 7 are too large in size; the changes between them are 79% off (mark 50%), and 37 of 49 go the right way. This missed our marks. The measurements disagree too: monoclinic ZrO2 has 3.45 J/m² by its heat of solution (Radha et al., 2009), and 1.93 by that of adsorbing water (Drazin and Castro, 2015). r²SCAN+rVV10's shifts of the outer atoms, against 18 from diffraction on TiO2, Al2O3, MgO and ZnO: 64% off on average (our mark is 40%), and 12 are too large in size; 16 of 18 have the right sign. This missed our marks. A search with twice the effort, from another seed, found a lower form, by over 0.02 J/m², in 0 of 40 bare films that keep their phase. The largest gain was 0.00 J/m², or 0% of their mean surface energy. The records give the forms so found, but a film with no such start may have missed as much."], "members": [{"member": "HfO2", "r²SCAN+rVV10": 816.4, "r²SCAN": 716.2, "PBEsol": 703.2, "LDA": 816.1, "one-shot HSE06": 640.2, "HSE06": 638.7}, {"member": "ZrO2", "note": "A film that we count as having left this phase is 0.08 J/m² lower in r²SCAN+rVV10. ZrO2's free Pbcn crystal isn't quite a minimum in r²SCAN+rVV10. ", "r²SCAN+rVV10": 787.9, "r²SCAN": 706.3, "PBEsol": 681.1, "LDA": 773.1, "one-shot HSE06": 657.5, "HSE06": 659.0}, {"member": "Hf0.5Zr0.5O2", "r²SCAN+rVV10": 790.3, "r²SCAN": 694.7, "PBEsol": 682.3, "LDA": 794.2, "one-shot HSE06": 625.0, "HSE06": 625.6}], "agreement": {"margin": 3.0, "all methods": {"on_each_member's_sign": {"agree": 3, "disagree": 0}, "on_each_pair's_order": {"agree": 1, "disagree": 2}}, "r²SCAN against r²SCAN+rVV10": {"on_each_member's_sign": {"agree": 3, "disagree": 0}, "on_each_pair's_order": {"agree": 2, "disagree": 0, "too_close_to_tell": 1}, "mean_difference": -92.5, "mean_absolute_difference_as_percent_of_the_mean_size": 11.6, "mean_absolute_difference_in_changes_between_members_as_percent_of_their_mean_size": 65.3}, "PBEsol against r²SCAN+rVV10": {"on_each_member's_sign": {"agree": 3, "disagree": 0}, "on_each_pair's_order": {"agree": 2, "disagree": 0, "too_close_to_tell": 1}, "mean_difference": -109.0, "mean_absolute_difference_as_percent_of_the_mean_size": 13.7, "mean_absolute_difference_in_changes_between_members_as_percent_of_their_mean_size": 22.5}, "LDA against r²SCAN+rVV10": {"on_each_member's_sign": {"agree": 3, "disagree": 0}, "on_each_pair's_order": {"agree": 2, "disagree": 0, "too_close_to_tell": 1}, "mean_difference": -3.73, "mean_absolute_difference_as_percent_of_the_mean_size": 0.8, "mean_absolute_difference_in_changes_between_members_as_percent_of_their_mean_size": 65.6}, "one-shot HSE06 against r²SCAN+rVV10": {"on_each_member's_sign": {"agree": 3, "disagree": 0}, "on_each_pair's_order": {"agree": 1, "disagree": 1, "too_close_to_tell": 1}, "mean_difference": -157.0, "mean_absolute_difference_as_percent_of_the_mean_size": 19.7, "mean_absolute_difference_in_changes_between_members_as_percent_of_their_mean_size": 160.7}, "HSE06 against r²SCAN+rVV10": {"on_each_member's_sign": {"agree": 3, "disagree": 0}, "on_each_pair's_order": {"agree": 1, "disagree": 1, "too_close_to_tell": 1}, "mean_difference": -157.0, "mean_absolute_difference_as_percent_of_the_mean_size": 19.7, "mean_absolute_difference_in_changes_between_members_as_percent_of_their_mean_size": 171.2}}}, {"quantity": "the film's gap, in eV", "methods_and_checks": ["Single points, in VASP unless another code is named, on r²SCAN+rVV10 structures that the learned potential PET-MAD searched, at 0 K with static nuclei. One-shot HSE06 is HSE06's energy and levels on r²SCAN+rVV10's orbitals, without self-consistency. The crystals' ionisation energies in HSE06, one-shot or self-consistent, against 9 from photoemission on oxides and GaN: 7% off on average (our mark is 10%), and 3 are too large in size; the changes between them are 71% off (mark 50%), and 24 of 27 go the right way. This missed our marks. A search with twice the effort, from another seed, found a lower form, by over 0.02 J/m², in 0 of 40 bare films that keep their phase. The largest gain was 0.00 J/m², or 0% of their mean surface energy. The records give the forms so found, but a film with no such start may have missed as much. One-shot gaps are wider than self-consistent ones by 10% in TiO2, 32% in CeO2, and within 5% of them in our other compounds that had both."], "members": [{"member": "HfO2", "r²SCAN+rVV10": 4.8, "one-shot HSE06": 5.97, "HSE06": 5.84}, {"member": "ZrO2", "note": "A film that we count as having left this phase is 0.08 J/m² lower in r²SCAN+rVV10. ZrO2's free Pbcn crystal isn't quite a minimum in r²SCAN+rVV10. ", "r²SCAN+rVV10": 4.54, "one-shot HSE06": 5.58, "HSE06": 5.44}, {"member": "Hf0.5Zr0.5O2", "r²SCAN+rVV10": 4.5, "one-shot HSE06": 5.73, "HSE06": 5.6}], "agreement": {"margin": 0.05, "all methods": {"on_each_member's_sign": {"agree": 3, "disagree": 0}, "on_each_pair's_order": {"agree": 2, "disagree": 0, "too_close_to_tell": 1}}, "one-shot HSE06 against r²SCAN+rVV10": {"on_each_member's_sign": {"agree": 3, "disagree": 0}, "on_each_pair's_order": {"agree": 2, "disagree": 0, "too_close_to_tell": 1}, "mean_difference": 1.15, "mean_absolute_difference_as_percent_of_the_mean_size": 24.9, "mean_absolute_difference_in_changes_between_members_as_percent_of_their_mean_size": 63.3}, "HSE06 against r²SCAN+rVV10": {"on_each_member's_sign": {"agree": 3, "disagree": 0}, "on_each_pair's_order": {"agree": 2, "disagree": 0, "too_close_to_tell": 1}, "mean_difference": 1.01, "mean_absolute_difference_as_percent_of_the_mean_size": 22.0, "mean_absolute_difference_in_changes_between_members_as_percent_of_their_mean_size": 66.7}}}, {"quantity": "the crystal's ionisation energy through the film's faces, as their mean, in eV", "methods_and_checks": ["Single points, in VASP unless another code is named, on r²SCAN+rVV10 structures that the learned potential PET-MAD searched, at 0 K with static nuclei. One-shot HSE06 is HSE06's energy and levels on r²SCAN+rVV10's orbitals, without self-consistency. The crystals' ionisation energies in HSE06, one-shot or self-consistent, against 9 from photoemission on oxides and GaN: 7% off on average (our mark is 10%), and 3 are too large in size; the changes between them are 71% off (mark 50%), and 24 of 27 go the right way. This missed our marks. A search with twice the effort, from another seed, found a lower form, by over 0.02 J/m², in 0 of 40 bare films that keep their phase. The largest gain was 0.00 J/m², or 0% of their mean surface energy. The records give the forms so found, but a film with no such start may have missed as much. One-shot gaps are wider than self-consistent ones by 10% in TiO2, 32% in CeO2, and within 5% of them in our other compounds that had both."], "members": [{"member": "HfO2", "r²SCAN+rVV10": 7.98, "one-shot HSE06": 8.72, "HSE06": 8.72}, {"member": "ZrO2", "note": "A film that we count as having left this phase is 0.08 J/m² lower in r²SCAN+rVV10. ZrO2's free Pbcn crystal isn't quite a minimum in r²SCAN+rVV10. ", "r²SCAN+rVV10": 6.45, "one-shot HSE06": 7.2, "HSE06": 7.11}, {"member": "Hf0.5Zr0.5O2", "r²SCAN+rVV10": 7.81, "one-shot HSE06": 8.57, "HSE06": 8.58}], "agreement": {"margin": 0.05, "all methods": {"on_each_member's_sign": {"agree": 3, "disagree": 0}, "on_each_pair's_order": {"agree": 3, "disagree": 0}}, "one-shot HSE06 against r²SCAN+rVV10": {"on_each_member's_sign": {"agree": 3, "disagree": 0}, "on_each_pair's_order": {"agree": 3, "disagree": 0}, "mean_difference": 0.75, "mean_absolute_difference_as_percent_of_the_mean_size": 10.1, "mean_absolute_difference_in_changes_between_members_as_percent_of_their_mean_size": 1.3}, "HSE06 against r²SCAN+rVV10": {"on_each_member's_sign": {"agree": 3, "disagree": 0}, "on_each_pair's_order": {"agree": 3, "disagree": 0}, "mean_difference": 0.723, "mean_absolute_difference_as_percent_of_the_mean_size": 9.8, "mean_absolute_difference_in_changes_between_members_as_percent_of_their_mean_size": 7.2}}}, {"quantity": "the mean surface stress, in N/m", "methods_and_checks": ["Single points, in VASP unless another code is named, on r²SCAN+rVV10 structures that the learned potential PET-MAD searched, at 0 K with static nuclei. One-shot HSE06 is HSE06's energy and levels on r²SCAN+rVV10's orbitals, without self-consistency. It hasn't been checked against measurements. A search with twice the effort, from another seed, found a lower form, by over 0.02 J/m², in 0 of 40 bare films that keep their phase. The largest gain was 0.00 J/m², or 0% of their mean surface energy. The records give the forms so found, but a film with no such start may have missed as much."], "members": [{"member": "HfO2", "r²SCAN+rVV10": -1.84}, {"member": "ZrO2", "note": "A film that we count as having left this phase is 0.08 J/m² lower in r²SCAN+rVV10. ZrO2's free Pbcn crystal isn't quite a minimum in r²SCAN+rVV10. ", "r²SCAN+rVV10": -1.28}, {"member": "Hf0.5Zr0.5O2", "r²SCAN+rVV10": -1.65}]}]}